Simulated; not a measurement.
{"formula": "LiHSeO3", "space_group": "P2_12_12_1", "property": "orbital make-up of the electronic states", "method": {"name": "r²SCAN, with Löwdin's projections of the states", "program": "our DFT code", "known_error": "In our tests on 61 crystals, our DFT code and VASP agreed within 0.05 eV on a centre and 1 point on a share nine times in ten, but another choice of orbitals often changes a share by 10 to 60% of itself, and typically moves a centre by 0.1 eV, or by 0.3 for an early metal's d and 0.7 for a metal's p."}, "notes": ["Our DFT code projects the states on free atoms' orbitals, made orthogonal by Löwdin's method, and our own script averages over energy, so counts and shares are approximate.", "A shell's centre is the mean energy of the middle 80% of its filled states, over all its element's atoms, and its marks are the means around their 10% and 90% points. Its count includes its share of the bonds, so a formally empty shell has one too.", "What a shell has below the lowest energy that is counted, as in the 2s bands of N, O and F, is left out, so its count can be short.", "Energies are from the valence-band top, and states are counted down to −12 eV. A shell may have gaps between its marks, so its centre is a mean and needn't be a level. Weight in a distant band can pull a mark far out, and the centre too.", "The shares of the highest filled and the lowest empty state are means over any states that are degenerate with them. Those within 0.3 eV can differ, since a flatter band nearby can outweigh that state.", "The rest of the states lies in shells that aren't named, such as most elements' outer s, or in no orbital, as between the atoms. Most metals' empty p shells aren't projected on, so their neighbours' counts and shares take in part of that weight.", "These states are calculated without spin–orbit coupling, which would split Se 4p.", "The remaining notes are on the crystal's structure and ground state.", "The gap in r²SCAN is typically 20 to 30% too narrow, by our tests."], "values": {"filled_shells": {"H 1s": {"electrons_per_atom": 0.4, "centre_eV": -6.55, "lower_mark_eV": -9.9, "upper_mark_eV": -3.2}, "Se 4p": {"electrons_per_atom": 2.1, "centre_eV": -4.49, "lower_mark_eV": -6.9, "upper_mark_eV": -1.2}, "O 2p": {"electrons_per_atom": 5.0, "centre_eV": -2.52, "lower_mark_eV": -6.3, "upper_mark_eV": -0.5}}, "shares_within_0.3_eV_of_the_valence_band_top_percent": {"O 2p": 78, "Se 4p": 10, "the rest": 12}, "shares_within_0.3_eV_of_the_conduction_band_bottom_percent": {"Se 4p": 52, "O 2p": 29, "H 1s": 1, "the rest": 17}, "shares_of_the_highest_filled_state_percent": {"O 2p": 79, "Se 4p": 10, "the rest": 11}, "shares_of_the_lowest_empty_state_percent": {"Se 4p": 49, "O 2p": 29, "H 1s": 1, "the rest": 20}}, "structure": {"cell": {"a": 5.058, "b": 5.223, "c": 11.191}, "sites": [["Li", "4a", 0.0067, 0.0666, 0.1671], ["H", "4a", 0.0174, 0.0626, 0.5803], ["Se", "4a", 0.1182, 0.4845, 0.6027], ["O", "4a", 0.1424, 0.4135, 0.1929], ["O", "4a", 0.1808, 0.1437, 0.6155], ["O", "4a", 0.2366, 0.5422, 0.4658]], "relaxed_in": "r²SCAN", "starting_structure": "a calculated one from the Materials Project"}, "ground_state": {"method": "r²SCAN", "program": "our DFT code", "energy_above_hull_meV_per_atom": 0, "magnetic_order": "none"}, "run_times": {"this_property": ["Our DFT code, r²SCAN single point with density of states (24 atoms, 75 k-points, 605-point k-mesh for the density of states): 41 s on 16 vCPUs (AMD EPYC)."]}}